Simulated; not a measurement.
{"formula": "Rb2Mn(HPO4)(H2PO4)F2", "space_group": "P2_1", "property": "orbital make-up of the electronic states", "method": {"name": "r²SCAN+U (U = 1.7 eV on Mn), with Löwdin's projections of the states", "program": "our DFT code", "known_error": "In our tests on eleven compounds of Cr to Ni, VASP's U, which acts on other orbitals than our DFT code's, gave the d states 1 to 9 points more of the valence edge, in one made the lowest empty state another band's, and moved the d states' centre up by up to 0.4 eV and the anion's p down by up to 0.6 in the five where those were compared, while another choice of orbitals often changes a share by 10 to 60% of itself."}, "notes": ["Our DFT code projects the states on free atoms' orbitals, made orthogonal by Löwdin's method, and our own script averages over energy, so counts and shares are approximate.", "A shell's centre is the mean energy of the middle 80% of its filled states, over all its element's atoms, and its marks are the means around their 10% and 90% points. Its count includes its share of the bonds, so a formally empty shell has one too.", "What a shell has below the lowest energy that is counted, as in the 2s bands of N, O and F, is left out, so its count can be short.", "Energies are from the valence-band top, and states are counted down to −12 eV, or −17 for Rb 4p. A shell may have gaps between its marks, so its centre is a mean and needn't be a level. Weight in a distant band can pull a mark far out, and the centre too.", "The U lowers the filled states of the shell that it acts on and raises the empty ones, so these figures depend on its size.", "The shares of the highest filled and the lowest empty state are means over any states that are degenerate with them. Those within 0.3 eV can differ, since a flatter band nearby can outweigh that state.", "The rest of the states lies in shells that aren't named, such as most elements' outer s, or in no orbital, as between the atoms. Most metals' empty p shells aren't projected on, so their neighbours' counts and shares take in part of that weight.", "These states are calculated without spin–orbit coupling, which would split Rb 4p.", "The remaining notes are on the crystal's structure and ground state.", "In our tests on oxides, the gap in r²SCAN with a U missed measured ones by 0.5 eV on average, and was about as often too wide as too narrow.", "r²SCAN+U can choose the wrong magnetic order, or give one to a crystal that really has none."], "caution": "The crystal's structure or ground state is in some doubt; see the notes after the results.", "structure": {"cell": {"a": 7.401, "b": 7.879, "c": 8.584, "beta": 114.71}, "sites": [["Rb", "2a", 0.1312, 0, 0.4426], ["Rb", "2a", 0.1349, 0.8265, 0.9397], ["Mn", "2a", 0.4996, 0.1606, 0.2476], ["H", "2a", 0.022, 0.658, 0.2526], ["H", "2a", 0.2891, 0.3765, 0.5659], ["H", "2a", 0.2889, 0.4488, 0.0596], ["P", "2a", 0.3168, 0.2954, 0.8637], ["P", "2a", 0.3249, 0.5224, 0.3696], ["O", "2a", 0.1561, 0.1774, 0.7436], ["O", "2a", 0.1629, 0.6426, 0.244], ["O", "2a", 0.2066, 0.428, 0.9349], ["O", "2a", 0.21, 0.3943, 0.4376], ["O", "2a", 0.4159, 0.3886, 0.7641], ["O", "2a", 0.422, 0.4336, 0.2679], ["O", "2a", 0.477, 0.2066, 0.0195], ["O", "2a", 0.4792, 0.6164, 0.5228], ["F", "2a", 0.2323, 0.1081, 0.1631], ["F", "2a", 0.233, 0.7147, 0.6651]], "relaxed_in": "r²SCAN+U (U = 1.7 eV on Mn)", "starting_structure": "a calculated one from the Materials Project"}, "values": {"filled_shells": {"Rb 4p": {"electrons_per_atom": 6.0, "centre_eV": -8.83, "lower_mark_eV": -9.0, "upper_mark_eV": -8.5}, "Mn 3d": {"electrons_per_atom": 4.8, "centre_eV": -3.56, "lower_mark_eV": -5.8, "upper_mark_eV": -1.0}, "H 1s": {"electrons_per_atom": 0.4, "centre_eV": -8.32, "lower_mark_eV": -9.9, "upper_mark_eV": -4.7}, "P 3p": {"electrons_per_atom": 1.1, "centre_eV": -5.89, "lower_mark_eV": -8.5, "upper_mark_eV": -3.1}, "O 2p": {"electrons_per_atom": 5.1, "centre_eV": -3.62, "lower_mark_eV": -7.8, "upper_mark_eV": -1.3}, "F 2p": {"electrons_per_atom": 5.7, "centre_eV": -3.46, "lower_mark_eV": -5.1, "upper_mark_eV": -2.1}}, "shares_within_0.3_eV_of_the_valence_band_top_percent": {"O 2p": 52, "Mn 3d": 38, "F 2p": 5, "P 3p": 1, "the rest": 5}, "shares_within_0.3_eV_of_the_conduction_band_bottom_percent": {"Mn 3d": 60, "F 2p": 18, "O 2p": 15, "P 3p": 1, "the rest": 6}, "shares_of_the_highest_filled_state_percent": {"O 2p": 51, "Mn 3d": 39, "F 2p": 6, "the rest": 4}, "shares_of_the_lowest_empty_state_percent": {"Mn 3d": 60, "O 2p": 16, "F 2p": 16, "P 3p": 1, "the rest": 7}, "other_spins_edge_below_the_valence_band_top_eV": 0.95, "other_spins_edge_above_the_conduction_band_bottom_eV": 1.92, "top_and_bottom_have_opposite_spins": false}, "ground_state": {"method": "r²SCAN+U", "program": "our DFT code", "energy_above_hull_meV_per_atom": 0, "magnetic_order": "ferromagnetic", "kind_of_order_is_decided_in_this_method": false}, "notes_on_the_results": {"notes": ["The highest energy at which Rb 4p holds most of the states is −8.54 eV, with no empty range between that and the next filled states.", "The remaining notes are on the crystal's structure and ground state.", "The magnetic order is undecided, since the lowest states are too close to rank with confidence.", "The gap depends on the order: in r²SCAN+U and on the same k-points, another state, with opposed spins and no net moment, has a gap that is 0.06 eV wider.", "The electrons with a U may settle in several states, and this is the lowest that a search found in this cell."]}, "run_times": {"this_property": ["Our DFT code, r²SCAN+U single point with density of states (36 atoms, 4×4×4 k-mesh, 441-point k-mesh for the density of states, spin-polarised): 10 min on 16 vCPUs (Intel Xeon)."]}}